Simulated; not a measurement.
{"formula": "Y6IrBr10", "space_group": "P-1", "property": "refractive index and optical absorption", "method": {"name": "r²SCAN+rVV10 by independent particles, moved to HSE06's gap, without excitons, local fields, phonons or spin–orbit coupling", "program": "dft", "known_error": "We have no test on magnets, and in our tests on 54 other crystals with direct gaps over 1.2 eV, it missed the refractive index measured below the gap by 3% on average."}, "notes": ["Spin–orbit coupling, which is left out, may change the gap and this spectrum.", "The onsets share the error of HSE06's gap. We have no test on such magnets, and in our tests on 44 magnetic insulators of 3d metals HSE06 missed the measured gap by 0.7 eV on average.", "Coordinates of k are in the reciprocal axes of the conventional cell.", "The remaining notes are on the crystal's structure and ground state.", "The ground state's two gaps alone don't show whether spin–orbit coupling has inverted the bands.", "r²SCAN+rVV10 can choose the wrong magnetic order, or give one to a crystal that really has none."], "caution": "Some of these results are doubtful; see the notes after them.", "structure": {"cell": {"a": 7.25, "b": 9.001, "c": 9.109, "alpha": 108.83, "beta": 97.27, "gamma": 106.09}, "sites": [["Y", "2i", 0.026, 0.7004, 0.9074], ["Y", "2i", 0.1253, 0.0447, 0.7457], ["Y", "2i", 0.3747, 0.1433, 0.1844], ["Ir", "1a", 0, 0, 0], ["Br", "2i", 0.0901, 0.3728, 0.8216], ["Br", "2i", 0.1998, 0.7304, 0.6399], ["Br", "2i", 0.2663, 0.0885, 0.4649], ["Br", "2i", 0.3665, 0.4684, 0.279], ["Br", "2i", 0.4483, 0.8169, 0.0877]], "relaxed_in": "r²SCAN+rVV10", "starting_structure": "a guess, made by putting other elements into another crystal's structure, and relaxing or resizing it with learned potentials"}, "values": {"refractive_index_at_long_wavelengths": 2.62, "electronic_permittivity": 6.87, "refractive_index_at_589_nm": 2.45, "refractive_index_at_589_nm_by_polarisation": {"at 7° from a": 2.2, "nearly perpendicular to the ac plane": 2.53, "at 12° from c": 2.63}, "birefringence_at_long_wavelengths": 0.291, "birefringence_at_589_nm": 0.43, "abbe_number": null, "onset_of_direct_absorption_at_1_per_μm_eV": 0.58, "onset_above_band_gap_eV": 0.1, "onset_of_direct_absorption_at_10_per_μm_eV": 1.75, "direct_absorption_at_589_nm_per_μm": 16, "efficiency_of_an_ideal_solar_cell_0.5_μm_thick_by_direct_absorption_percent": 9.0}, "ground_state": {"method": "r²SCAN+rVV10", "program": "dft", "energy_above_hull_meV_per_atom": 0, "magnetic_order": "ferromagnetic", "kind_of_order_is_decided_in_this_method": false}, "notes_on_the_results": {"notes": ["Every transition is moved up by 0.39 eV, which makes the least direct gap 0.58 eV, as in HSE06. The band gap in HSE06 is 0.48 eV, and without phonons nothing is absorbed between the two.", "The transition across r²SCAN+rVV10's least direct gap, at a point near k = (0.31, −0.14, 0), is weak: its Kane energy 2|p|²/m is 0.03 eV, as a mean over polarisations. No transition at that point up to 3.0 eV higher has a mean Kane energy of 1 eV.", "The polarisations' onsets lie close together: their spread, from where one reaches 1 per μm to where all do, is 0.03 eV.", "Up to 8 eV, the mean ε₂, smoothed by 0.1 eV, has peaks of 3.5 at 0.7 eV, 3.5 at 2.0 eV, 4.3 at 4.0 eV and 5.1 at 5.9 eV.", "Light of 589 nm lies above the direct gap, so the index there is the real part of a complex one, which we haven't tested and which can change fast with the wavelength. The mean index doesn't rise from 656 nm to 486, where it is 2.62 and 2.17, so it has no Abbe number.", "Sunlight (AM1.5G) offers 66.8 mA/cm² above the band gap of 0.48 eV, of which a film 500 nm thick on a mirror, with no reflection at its front, absorbs 45.1 by direct transitions. With only the radiative loss of a perfect absorber with that gap, a film's efficiency would be 9.0%. That is as uncertain as the absorption near the edge.", "The shift exceeds the gap that it corrects, so the strength of the absorption near the edge is uncertain. Where that absorption is strong, the index is uncertain too, even at long wavelengths. In a magnet one shift for all transitions is crude, and those within an ion's own shell, which colour many such crystals, are missing. If p, d or f levels of Ir form a band edge, spin–orbit coupling mixes them, which can brighten a weak or forbidden transition, though not one that parity forbids.", "The remaining notes are on the crystal's structure and ground state.", "In r²SCAN+rVV10, a gap as narrow as this crystal's is often half the real one, or less."]}, "run_times": {"this_property": ["HSE06 single point with band energies, 2 runs (17 atoms, 18 k-points, spin-polarised): 71 s (bands at 11 k-points) and 89 s (bands at 14 k-points) on 32 vCPUs (Intel Xeon).", "PBEsol+U single point (17 atoms, 8 k-points, spin-polarised): 18 s on 4 vCPUs (Intel Xeon).", "HSE06 single point (17 atoms, 18 k-points, spin-polarised): 46 s on 32 vCPUs (Intel Xeon).", "r²SCAN+rVV10 single point with independent-particle optics (17 atoms, 80 k-points, 204 bands, k·p interpolation between the k-points, spin-polarised): 2.7 min on 16 vCPUs (Intel Xeon).", "r²SCAN+rVV10 single point with independent-particle optics (17 atoms, 80 k-points, 1 k-point for the optics, 58 empty bands, spin-polarised): 2.0 min on 16 vCPUs (Intel Xeon).", "Together these used 3.1 vCPU-hours."]}}